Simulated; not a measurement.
{"formula": "La2MgRh4Ge3", "space_group": "P-4m2", "property": "plasma frequency and Fermi velocity", "method": {"name": "r²SCAN", "program": "The DFT code and BoltzTraP2 26.3.1", "known_error": "In our tests on 28 metals, its plasma frequencies missed the measured ones by 13% in the median and were mostly too high, most of all in the magnets Fe and FeSn, at 1.7 and 2.6 times the measured."}, "notes": ["BoltzTraP2 interpolated the bands from 276 irreducible k-points. The sums over the Fermi surface are at 300 K, without spin–orbit coupling. The plasma frequency is Drude's, unscreened. All electrons are taken to have one mean free path λ, which isn't calculated. Correlations that make electrons heavier are left out."], "values": {"plasma_frequency_eV": 3.57, "rms_fermi_velocity_1e5_m_per_s": 3.66, "resistivity_times_mean_free_path_1e-16_ohm_m2": 15.9, "lowest_plasma_frequency_eV": 3.02, "highest_plasma_frequency_eV": 3.82, "resistivity_times_mean_free_path_along_best_axis_1e-16_ohm_m2": 13.9, "resistivity_times_mean_free_path_along_worst_axis_1e-16_ohm_m2": 21.8}, "structure": {"cell": {"a": 4.207, "c": 10.647}, "sites": [["La", "2g", 0, 0.5, 0.2521], ["Mg", "1a", 0, 0, 0], ["Rh", "1c", 0.5, 0.5, 0.5], ["Rh", "1d", 0, 0, 0.5], ["Rh", "2g", 0, 0.5, 0.8581], ["Ge", "1b", 0.5, 0.5, 0], ["Ge", "2g", 0, 0.5, 0.6234]], "relaxed_in": "r²SCAN", "starting_structure": "a calculated one from the Alexandria database"}, "ground_state": {"method": "r²SCAN", "program": "dft", "energy_above_hull_meV_per_atom": 2, "magnetic_order": "none"}, "notes_on_the_results": {"notes": ["The plasma frequency is 3.82 eV in the ab plane and 3.02 along c, with a root mean square of 3.57. On their own k-mesh, these sums have 0.69 states per eV and atom at the Fermi level.", "The resistivity times λ is 13.9 × 10⁻¹⁶ Ω m² in the ab plane and 21.8 along c, with a harmonic mean of 15.9."]}, "run_times": {"this_property": ["r²SCAN single point with band energies (10 atoms, 256 k-points, bands at 50 k-points): 25 s on 4 vCPUs (AMD EPYC).", "r²SCAN single point with band energies, 4 runs (10 atoms, 256 k-points): from 14 s (bands at 126 k-points) to 30 s (bands at 320 k-points) on 16 vCPUs (AMD EPYC), summing to 88 s.", "BoltzTraP2, band interpolation and Boltzmann transport, 3 runs (10 atoms, 7 bands): from 2 s (50 irreducible k-points) to 4 s (276 irreducible k-points) on 4 vCPUs (AMD EPYC), summing to 10 s.", "Together these used 26 vCPU-minutes."]}}